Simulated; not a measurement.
{"formula": "Bi2Se3", "space_group": "R-3m", "property": "relaxed structure and ground state", "method": {"name": "B3LYP", "program": "dft", "in_general": "The crystal is relaxed with density functional theory in a plane-wave PAW code, using B3LYP, a hybrid functional that was fitted to molecules, with a fifth of exact exchange, with spin. DFT starts from a learned potential's guess (PET-MAD or PET-OMat) where that lies near the starting structure, and from the starting structure too where the guess goes far. A few collinear magnetic orders are tried wherever a moment survives, and the relaxation keeps the starting symmetry unless such an order lowers it. All this is at 0 K, for perfectly ordered crystals, without zero-point energy, spin–orbit coupling, a Hubbard U or long-range dispersion forces. Here r²SCAN relaxes each crystal first and searches its magnetic orders. B3LYP then relaxes it again on a coarser k-mesh, and its energy is corrected to the usual mesh by the change that r²SCAN shows between the two. In HSE06, where we tested it, that leaves an error of about 2 meV per atom in an insulator, and up to 20 in a metal. Where both functionals give a crystal no moments and a gap of over 0.15 eV, and r²SCAN shows that the coarser mesh displaces its structure, that is corrected in the same way.", "caveats": ["Spin–orbit coupling, which is left out, may narrow this gap. In our tests on 266 insulators with bismuth, pooled over methods from PBE and r²SCAN to hybrids and G₀W₀, it took 0.45 eV off the gap in the median, and up to 1.7."]}, "caution": "Some of these results are doubtful; see the notes after them.", "structure": {"cell": {"a": 4.238, "c": 43.194}, "sites": [["Bi", "6c", 0, 0, 0.3791], ["Se", "3a", 0, 0, 0], ["Se", "6c", 0, 0, 0.2522]], "relaxed_in": "B3LYP", "starting_structure": "a measured one from the Crystallography Open Database", "before_relaxation": {"space_group": "R-3m", "cell": {"a": 4.143, "c": 28.636}, "sites": [["Bi", "6c", 0, 0, 0.4008], ["Se", "3a", 0, 0, 0], ["Se", "6c", 0, 0, 0.2117]]}}, "values": {"volume_Å3_per_atom": 44.78, "density_g_per_cm3": 4.86, "formation_energy_eV_per_atom": -0.36, "band_gap_eV": 1.72, "least_direct_gap_eV": 2.14, "magnetic_order": "none"}, "measured": ["The calculation began from the structure of COD 9011965 (Nakajima, Journal of Physics and Chemistry of Solids, 1963, doi:10.1016/0022-3697(63)90207-5)."], "notes_on_the_results": {"notes": ["Relaxed Bi₂Se₃: space group R-3m, 5 atoms in the primitive cell, 44.78 Å³ per atom, 4.86 g/cm³", "Neighbours: Bi has 6 Se (3 at 2.89 and 3 at 3.14 Å) [BiSe₆ octahedron, angles 85 to 94°]. Se1 has 6 Bi at 3.14 Å. Se2 has 3 Bi at 2.89 Å.", "The strongest bonds, judged by their lengths, form layers, and the shortest contact between those is Se–Se at 7.78 Å.", "Formation energy: −0.360 eV per atom, from rhombohedral Bi (space group R-3m) and trigonal Se (space group P3_121).", "Magnetism: no moments.", "r²SCAN had relaxed the crystal to 30.32 Å³ per atom.", "Band gap (B3LYP): 1.72 eV, indirect, from a point near k = (0.06, 0.19, 1) to Γ. The least direct gap is 2.14 eV, at Γ. Spin–orbit coupling, which is left out, may narrow this gap. In our tests on 266 insulators with bismuth, pooled over methods from PBE and r²SCAN to hybrids and G₀W₀, it took 0.45 eV off the gap in the median, and up to 1.7. On this structure r²SCAN's gap is 1.10 eV, and its least direct gap is 1.51 eV. Here k is in the reciprocal axes of the conventional cell."], "on_the_method": {"caveats": ["Its layers, chains or molecules are all but unbound in this functional, so its volume probably depends on where the relaxation stopped."]}}, "run_times": {"this_calculation": ["r²SCAN single point, 3 runs (5 atoms): from 3 s (49 k-points) to 11 s (100 k-points, spin-polarised) on 4 vCPUs (Intel Xeon), summing to 19 s.", "r²SCAN relaxation, 2 runs (5 atoms): 31 s (121 k-points, 9 steps) and 50 s (338 k-points, 7 steps) on 4 vCPUs (Intel Xeon).", "B3LYP relaxation, 2 runs (5 atoms): 89 s (49 k-points, 2 steps) and 25 min (64 k-points, 21 steps) on 16 vCPUs (Intel Xeon).", "r²SCAN single point with band energies, 2 runs (5 atoms, 49 k-points): 5 s (bands at 27 k-points) and 6 s (bands at 42 k-points) on 4 vCPUs (Intel Xeon).", "B3LYP single point with band energies (5 atoms, 100 k-points, bands at 1 k-point): 41 s on 16 vCPUs (Intel Xeon).", "Together these used 7.3 vCPU-hours."]}}